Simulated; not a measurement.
{"formula": "Rb3KMg2Cl8", "space_group": "P-3m1", "property": "relaxed structure and formation energy", "method": {"name": "r²SCAN+rVV10", "program": "dft"}, "notes": ["A learned potential took the relaxation's first steps, and DFT finished it. No distortion of lower symmetry was looked for, except any that an order of spins or orbitals brings, so the crystal may be unstable against one.", "The hull is built from a list of measured and predicted phases of these elements, in the same method. Most of those were relaxed by a learned potential and then loosely by DFT, which in a few left the potential's cell as it was.", "A label such as Rb1 counts that element's sites, in the structure's order.", "The formation energy is relative to bcc Rb, bcc K, hcp Mg and Cl₂ molecules.", "Our list of phases has no other structure of this formula, so none was compared.", "The gap of a halide in r²SCAN+rVV10 is typically 25 to 35% too narrow, by our tests."], "values": {"formation_energy_eV_per_atom": -2.221, "energy_above_hull_meV_per_atom": 86, "cohesive_energy_eV_per_atom": 3.47, "band_gap_eV": 5.5, "gap_is_direct": true, "least_direct_gap_eV": 5.5, "density_g_per_cm3": 2.34, "volume_Å3_per_atom": 31.84, "magnetic_order": "none", "dimensions_of_bonding": 3, "is_polar": false, "nearest_neighbours_Å": {"Mg–Cl": 2.27, "K–Cl": 2.91, "Rb–Cl": 3.09}, "neighbours": {"Rb1": "6 Cl at 3.53 Å", "Rb2": "10 Cl (1 at 3.09, 3 at 3.58 and 6 at 3.82 Å)", "K": "6 Cl at 2.91 Å [KCl₆ octahedron, angles 82 to 98°]", "Mg": "4 Cl (1 at 2.27 and 3 at 2.33 Å) [MgCl₄ tetrahedron, angles 102 to 116°]", "Cl1": "1 Mg at 2.27 Å and 1 Rb at 3.09 Å", "Cl2": "1 Mg at 2.33 Å, 1 K at 2.91 Å and 4 Rb (1 at 3.53, 1 at 3.58 and 2 at 3.82 Å)"}, "shortest_distances_of_other_pairs_Å": {"Rb–Mg": 3.95}, "lowest_mixture_of_other_formulas": [{"formula": "Rb3Mg2Cl7", "space_group": "I4/mmm", "share_of_atoms": 0.686, "formation_energy_eV_per_atom": -2.31, "structure_is_from": "Alexandria"}, {"formula": "K4MgCl6", "space_group": "R-3c", "share_of_atoms": 0.157, "formation_energy_eV_per_atom": -2.296, "structure_is_from": "Alexandria"}, {"formula": "Rb3KMgCl6", "space_group": "R-3c", "share_of_atoms": 0.157, "formation_energy_eV_per_atom": -2.308, "structure_is_by_analogy": true}], "energy_above_that_mixture_meV_per_atom": 86}, "structure": {"cell": {"a": 7.437, "c": 9.306}, "sites": [["Rb", "1a", 0, 0, 0], ["Rb", "2d", "1/3", "2/3", 0.3915], ["K", "1b", 0, 0, 0.5], ["Mg", "2d", "1/3", "2/3", 0.8155], ["Cl", "2d", "1/3", "2/3", 0.0597], ["Cl", "6i", 0.1713, 0.8287, 0.7043]], "relaxed_in": "r²SCAN+rVV10", "before_relaxation": {"source": "a calculated one from the Alexandria database", "space_group": "P-3m1", "cell": {"a": 7.761, "c": 9.445}, "sites": [["Rb", "1a", 0, 0, 0], ["Rb", "2d", "1/3", "2/3", 0.3808], ["K", "1b", 0, 0, 0.5], ["Mg", "2d", "1/3", "2/3", 0.8034], ["Cl", "2d", "1/3", "2/3", 0.0474], ["Cl", "6i", 0.174, 0.826, 0.7003]]}}, "notes_on_the_results": {"notes": ["No moments survive from a start with parallel spins.", "The band gap is direct, at Γ."], "on_the_method": {"known_error": "On compounds with a large volume per atom in our tests, it missed measured formation enthalpies by 0.06 eV per atom and volumes by 1.7% on average. Its competing phases and elements may have used any of our builds. Put on one zero, their energies agreed within 0.13 meV per atom in nine of ten, but about one magnetic run in fifty ended in another state."}}, "run_times": {"relaxation_and_ground_state": ["The learned potential PET-MAD, first guess at the structure, which DFT may not use (14 atoms): 11 s on 4 vCPUs (Intel Xeon).", "r²SCAN+rVV10 single point, 2 runs (14 atoms): 20 s (100 k-points) and 23 s (18 k-points, spin-polarised) on 4 vCPUs (Intel Xeon).", "r²SCAN+rVV10 relaxation (14 atoms, 18 k-points, 5 steps): 24 s on 4 vCPUs (Intel Xeon).", "r²SCAN+rVV10 single point with band energies (14 atoms, 18 k-points, bands at 24 k-points): 9 s on 16 vCPUs (Intel Xeon).", "r²SCAN+rVV10 single point with band energies (14 atoms, 18 k-points, bands at 4 k-points): 15 s on 4 vCPUs (Intel Xeon).", "Together these used 8.6 vCPU-minutes."]}}